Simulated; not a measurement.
{"molecule": "RuClBr", "what": "The cross section and rate for the ionisation of bromochlororuthenium by electrons, with its polarisability, in the gas", "formula": "BrClRu", "about": "Each species is calculated as one molecule in vacuum, in its lowest form found. Molecules are chosen to fill series, and some have never been made.", "series": ["The ions of MClBr, in the gas", "The ions of RuBrX, in the gas", "The ions of RuClX, in the gas", "The ions of RuClₙBr, in the gas", "The ions of RuCl₂₋ₙBrₙ, in the gas", "The ions of RuClBrₙ, in the gas"], "method": {"structure": "The lowest form found of the neutral, a quintet, from starts that the learned potential OrbMol-v2 proposed. It was relaxed in ωB97X-D3(BJ), in PySCF.", "cross_section": "The binary-encounter-Bethe (BEB) model of Kim and Rudd (Phys. Rev. A 50, 3954), a formula with no fitted constant, on the binding and kinetic energies of Hartree–Fock orbitals from PySCF 2.15.1. Those are in def2-TZVP. The level with the largest share (100%) of the orbital that ωB97X-D3(BJ)'s ion lacks is moved to ωB97M-V's vertical ionisation energy, as is any that lies above that, and the others keep Hartree–Fock's energies, which are often too deep. The rates depend strongly on those levels, so they're rougher than the peak. It's the total over all the ions that a collision gives, but leaves out excitation followed by autoionisation. Orbitals of like energies are listed together. Atoms beyond Ne have that basis uncontracted, and SBKJC core potentials, after Huo and Kim (Chem. Phys. Lett. 319, 576). Ionisation from those cores is left out.", "on_G₀W₀'s_levels": "The same sum, on ωB97X-D3(BJ)'s orbitals in that basis, with their binding energies from PySCF's G₀W₀ (density-fitted, by analytic continuation), and with no level moved. Each estimates a band of the photoelectron spectrum, without spin–orbit coupling, though beyond about 20 eV a real band often breaks up into satellites. Levels that DFT puts deeper than 40 eV only keep DFT's energies, and are marked so. A level's make-up is Löwdin's, in the free atoms' orbitals. Each spin has levels of its own, which only roughly stand for the ion's multiplets.", "dipole_and_polarisability": "ωB97M-V without its VV10 term, in PySCF, with all electrons in x2c-TZVPPall and diffuse functions. The polarisability is the electronic part alone, from the dipole in small static fields."}, "checks_against_measurements": ["On 1 measured peak cross section of a transition metal's compound, BEB on Hartree–Fock's levels is off by 0.30 Å² (2.0%), but that is too few to judge. BEB on G₀W₀'s levels is off by 9.7%.", "The rates, and the cross sections away from the peak, aren't checked.", "On 23 measured first photoelectron bands of transition metals' compounds (mostly closed shells), G₀W₀ is off by a mean of 0.25 eV (2.6%) and at most 0.7 eV, which passes the limit of 5% that was set beforehand. Their deeper levels aren't checked.", "On 16 measured polarisabilities (of hydrides, halides, three metallocenes and OsO4), ωB97M-V is off by a mean of 0.31 Å³ (3.6%), which passes the limit of 6% that was set beforehand, as do its trends. It had no case like this one, so this counts as unchecked."], "vertical_ionisation_energy_eV": {"ωB97M-V": 10.08, "PBE0-D3(BJ)": 9.7, "r²SCAN-D4": 9.47, "B2GP-PLYP-D3(BJ)": 9.73, "CCSD(T)": 9.77}, "Hartree–Fock_orbitals_[binding_eV,kinetic_eV,electrons]": [[11.1, 25.2, 2], [11.3, 17.6, 2], [11.6, 29.4, 1], [12.4, 23.0, 5], [12.6, 26.7, 1], [12.8, 69.4, 1, "moved to the ionisation energy"], [14.4, 25.9, 1], [15.4, 71.2, 1], [16.5, 72.3, 1], [17.4, 65.6, 2], [17.6, 54.3, 1], [27.6, 14.2, 2], [29.0, 15.5, 2], [58.9, 60.7, 3], [66.5, 60.0, 2], [68.0, 60.6, 1], [87.1, 37.6, 1], [93.8, 37.2, 1]], "BEB_cross_section_Å²": {"12 eV": 0.293, "15 eV": 2.03, "20 eV": 4.91, "30 eV": 8.47, "50 eV": 11.1, "70 eV": 11.5, "100 eV": 11.1, "200 eV": 8.68, "500 eV": 5.07, "1000 eV": 3.07}, "its_peak": {"eV": 69, "Å²": 11.5}, "BEB_rate_coefficient_for_Maxwellian_electrons_m³_per_s": {"kT = 2 eV": {"value": 2.7e-16, "with_the_methods'_highest_and_lowest_ionisation_energies": [2.7e-16, 2.9e-16]}, "kT = 3 eV": {"value": 2.5e-15, "with_the_methods'_highest_and_lowest_ionisation_energies": [2.5e-15, 2.6e-15]}, "kT = 5 eV": {"value": 1.7e-14, "with_the_methods'_highest_and_lowest_ionisation_energies": [1.7e-14, 1.7e-14]}, "kT = 10 eV": {"value": 8.6e-14, "with_the_methods'_highest_and_lowest_ionisation_energies": [8.6e-14, 8.7e-14]}}, "on_G₀W₀'s_levels": {"G₀W₀_levels_[binding_eV,kinetic_eV,electrons,make-up]": [[10.0, 67.6, 1, "100% Ru 4d"], [10.3, 37.0, 2, "57% Br 4p, 22% Cl 3p"], [10.4, 39.6, 1, "35% Ru 4d, 25% Br 4p"], [10.9, 18.9, 2, "77% Br 4p"], [11.6, 23.1, 1, "62% Br 4p, 35% Cl 3p"], [11.8, 24.1, 4, "65% Cl 3p, 24% Br 4p"], [12.0, 24.3, 1, "49% Br 4p, 47% Cl 3p"], [12.0, 69.3, 1, "100% Ru 4d"], [12.8, 70.5, 1, "100% Ru 4d"], [13.5, 28.8, 1, "49% Cl 3p, 23% Br 4p"], [13.8, 52.7, 2, "75% Ru 4d"], [14.8, 43.5, 1, "50% Ru 4d, 29% Cl 3p"], [23.8, 14.5, 2, "88% Br 4s"], [24.6, 15.6, 2, "84% Cl 3s"], [53.6, 60.7, 3, "100% Ru 4p", "DFT's"], [56.9, 60.6, 3, "100% Ru 4p", "DFT's"], [77.4, 37.6, 1, "99% Ru 4s", "DFT's"], [80.3, 37.6, 1, "99% Ru 4s", "DFT's"]], "BEB_cross_section_Å²": {"12 eV": 0.598, "15 eV": 2.81, "20 eV": 6.12, "30 eV": 10.1, "50 eV": 12.9, "70 eV": 13.3, "100 eV": 12.7, "200 eV": 9.89, "500 eV": 5.74, "1000 eV": 3.46}, "its_peak": {"eV": 67, "Å²": 13.3}, "BEB_rate_coefficient_for_Maxwellian_electrons_m³_per_s": {"kT = 2 eV": 4e-16, "kT = 3 eV": 3.4e-15, "kT = 5 eV": 2.2e-14, "kT = 10 eV": 1e-13}, "agreement": "Its first level, at 10.04 eV, is within 1% of ωB97M-V's vertical ionisation energy without its spin–orbit shift. Its peak is 15% above that on Hartree–Fock's levels, and its rate at kT = 3 eV is 37% above theirs."}, "in_ωB97M-V": {"dipole_moment_D": 0.11, "mean_polarisability_Å³": 11.2}, "atoms_in_ωB97X-D3(BJ)_Å": "Ru 0.000 0.000 0.000; Cl -1.855 0.516 1.137; Br 1.964 -0.546 -1.206", "run_times": ["ωB97X-D3(BJ) relaxations of a neutral species, with its vibrations, and its single points in four functionals and with spin–orbit coupling, and its ions at that structure, its Hartree–Fock orbitals and its dipole in small fields, in PySCF (3 atoms): 1,021 s on 4 vCPUs (AMD EPYC).", "ωB97X-D3(BJ) single points of a neutral and its cation, with the neutral's Hartree–Fock orbitals and G0W0 levels, in PySCF (3 atoms): 96 s on 4 vCPUs (Intel Xeon)."]}